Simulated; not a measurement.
{"material": "amorphous As₄₇Ge₂₂Se₃₁", "nominal_atomic_percent": {"As": 47.0, "Ge": 22.0, "Se": 31.0}, "how_its_cells_were_made": "A learned potential (a NEP) cooled 6 melts of about 100 atoms (starting temperature 1200 K) at 0.7 K/ps, under 0.3 GPa, and another, PET-MAD, annealed them. VASP, in r²SCAN+rVV10 without spin, then relaxed each glass's atoms and volume at 0 K. The melts were cooled under a load, which was chosen to bring six trial glasses near their measured densities. So fast a quench leaves more disorder than a real glass has, and the composition may really crystallise or unmix.", "cell": "Number 1 of 6. One cell's values scatter about the glass's.", "atoms_in_the_cell": {"As": 46, "Ge": 22, "Se": 31}, "structure": {"method": "A learned potential's quench, last relaxed in r²SCAN+rVV10 by our DFT code.", "cubic_cell_side_angstrom": 13.829, "positions_angstrom": {"As": [[5.93, 5.5, 7.76], [1.47, 12.05, 8.77], [7.69, 7.14, 13.02], [0.98, 8.93, 12.41], [2.63, 12.82, 5.44], [5.77, 8.43, 0.13], [12.62, 8.71, 3.94], [2.44, 5.14, 13.53], [3.51, 13.0, 13.71], [8.08, 13.12, 1.77], [8.64, 6.24, 1.3], [4.83, 4.41, 0.23], [9.22, 11.28, 10.39], [4.3, 0.25, 10.43], [0.26, 1.94, 4.79], [12.87, 5.78, 9.99], [4.95, 2.72, 10.26], [3.94, 1.53, 0.2], [6.01, 5.57, 12.16], [6.46, 10.64, 12.97], [4.3, 9.11, 3.73], [10.19, 8.98, 4.39], [11.25, 11.26, 2.03], [4.27, 12.31, 2.11], [12.68, 6.86, 2.33], [12.5, 4.91, 5.73], [13.61, 11.05, 7.16], [3.1, 10.16, 12.29], [6.47, 11.3, 1.53], [9.18, 6.74, 4.47], [2.16, 4.11, 7.92], [7.48, 2.43, 6.19], [9.36, 6.55, 6.93], [12.98, 6.22, 12.44], [3.56, 10.82, 8.15], [8.88, 10.25, 12.66], [2.26, 0.84, 3.88], [5.51, 0.14, 12.64], [9.65, 9.45, 2.05], [5.14, 1.56, 6.51], [5.31, 12.59, 8.6], [2.47, 0.15, 7.59], [10.55, 0.06, 12.55], [6.49, 8.99, 2.48], [4.13, 2.37, 4.42], [0.52, 11.7, 4.88]], "Ge": [[11.21, 5.49, 3.72], [3.54, 6.91, 2.82], [0.44, 3.63, 10.18], [4.5, 3.44, 7.96], [7.05, 10.89, 9.14], [2.27, 12.35, 11.45], [5.73, 0.88, 3.13], [12.84, 13.62, 5.2], [3.82, 9.33, 10.12], [9.62, 12.37, 3.65], [11.29, 4.5, 12.6], [0.51, 2.17, 13.62], [8.02, 12.22, 5.73], [0.17, 12.42, 12.85], [7.78, 3.88, 11.75], [0.94, 2.07, 7.11], [9.77, 4.2, 0.66], [2.52, 5.94, 6.35], [12.71, 7.35, 6.03], [0.76, 7.41, 9.49], [9.76, 12.11, 0.23], [10.73, 7.58, 1.0]], "Se": [[12.2, 12.65, 11.3], [8.5, 13.83, 7.28], [5.37, 5.46, 2.3], [4.49, 7.16, 6.73], [6.83, 4.86, 5.67], [7.75, 2.06, 3.82], [6.18, 8.83, 10.1], [12.94, 2.29, 8.57], [7.56, 10.12, 6.89], [1.81, 5.79, 4.1], [10.94, 0.51, 3.99], [2.28, 7.23, 0.84], [11.25, 7.93, 12.53], [1.13, 3.85, 1.34], [2.91, 10.27, 2.14], [1.05, 7.87, 7.07], [13.75, 0.16, 0.87], [12.01, 12.83, 7.31], [8.2, 2.55, 13.72], [3.0, 7.02, 10.2], [10.63, 4.53, 7.14], [5.91, 12.58, 4.64], [7.28, 2.63, 9.81], [9.79, 4.75, 10.79], [12.6, 2.56, 11.97], [8.83, 13.59, 10.91], [11.09, 8.18, 7.53], [2.39, 2.17, 12.18], [10.94, 3.42, 2.55], [13.71, 10.33, 0.18], [13.74, 9.48, 10.27]]}}, "density": {"method": "The volume that VASP's r²SCAN+rVV10 gave after the learned potential's quench.", "known_error": "It was about 4% under the measured density in 32 chalcogenide glasses and films.", "g_per_cm3": 4.7}, "thermal_conductivity": {"method": "Calculated by the harmonic theory of Allen and Feldman, in r²SCAN+rVV10 without spin, by our plane-wave PAW DFT code. That relaxed the cell's atoms again at its volume, to 0.003 eV/Å, and found its force constants by perturbation theory, at 300 eV and Γ. They were interpolated to 4×4×4 wavevectors, with the long-ranged forces of the Born charges. A mode's diffusivity sums its couplings to the others by the heat flux, and we gave that sum's delta function a Gaussian's standard deviation of 0.47 meV, which is four spacings of the lower half of the modes. The modes have Bose–Einstein statistics, and the structure is frozen at every temperature. Anharmonicity, the long free paths of sound waves, any electrons' heat and a film's interfaces are left out.", "known_error": "It usually reads low, and it failed its check on changes. For about 35 chalcogenide glasses and films at room temperature, it gave a median of about 0.75 of the measured value, and 0.6 to 1.15 for eight in ten. Most bulk selenides read about 0.7, as did Ge₂Sb₂Te₅, the best-measured film, while one laboratory's films and two Te-rich glasses mostly read high. It followed the changes among bulk Ge–Ga–Se glasses, but among like tellurides it did worse than assuming none. Other temperatures are unchecked, and many such glasses soften or crystallise below 600 K.", "at_300_k_w_per_m_k": 0.169, "along_x_y_and_z_at_300_k_w_per_m_k": [0.178, 0.167, 0.162], "by_temperature_w_per_m_k": {"100 K": 0.149, "150 K": 0.16, "200 K": 0.165, "250 K": 0.167, "300 K": 0.169, "400 K": 0.17, "500 K": 0.171, "600 K": 0.171}}, "dielectric_response": {"method": "Perturbation theory in r²SCAN+rVV10 by our DFT code, on one shifted k-point, with the ions' part from the harmonic modes at Γ. One soft mode can dominate that part in a cell.", "known_error": "These weren't checked against measurements, and defect levels in a quenched cell's gap can inflate them. In 99 chalcogenide cells the electronic constant was a median 6% above that of a method in VASP, and the static one 9%. In this cell, the program warned that the k-points may be too few for this response.", "electronic_dielectric_constant": 11.3, "static_dielectric_constant": 16.0, "mean_born_charges_e": {"As": 0.19, "Ge": 1.95, "Se": -1.67}}, "run_times": ["r²SCAN+rVV10 relaxation, perturbation theory with a field and Allen–Feldman sums in our DFT code (99 atoms): 975 s on 16 vCPUs (AMD EPYC)."]}